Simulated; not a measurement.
{"formula": "Sr2AuIn8", "space_group": "P4/mmm", "property": "electric field gradients and quadrupole couplings", "method": {"name": "r²SCAN", "program": "dft", "known_error": "In our tests on 74 crystals, 83 quadrupole couplings of various elements lay typically 10% from the measured ones, and within 25% four times in five, though small ones can be far off."}, "notes": ["Spin–orbit coupling is left out, which can move the gradients at and beside Au and In. In our tests it moved some heavy elements' by next to nothing, and Bi's in Bi₂Se₃ by over half."], "caution": "Some of these results are doubtful; see the notes after them.", "structure": {"cell": {"a": 4.863, "c": 12.443}, "sites": [["Sr", "2g", 0, 0, 0.3092], ["Au", "1a", 0, 0, 0], ["In", "2e", 0, 0.5, 0.5], ["In", "2h", 0.5, 0.5, 0.2996], ["In", "4i", 0, 0.5, 0.1251]], "relaxed_in": "r²SCAN", "starting_structure": "a calculated one from the Alexandria database"}, "values": {"sites": null}, "ground_state": {"method": "r²SCAN", "program": "dft", "energy_above_hull_meV_per_atom": 82, "magnetic_order": "none"}, "notes_on_the_results": {"notes": ["The gradients are for atoms at rest. Vzz is the tensor's principal value of largest size, in 10²¹ V/m², and η its asymmetry. C_Q is the size of eQVzz/h, for ¹⁹⁷Au, which has spin 3/2 and Q = +547 mb (Stone, IAEA, INDC(NDS)-0833, 2021). A site's number counts its element's sites in the structure's order. None is given as a value, since a gradient at Au didn't settle.", "The gradient at Au didn't settle, since its Vzz of about −0.86 changes by 0.96 on a coarser mesh of k-points.", "Vzz at other sites: Sr +0.75, In1 +8.39, In2 +6.48, In3 +11.2.", "At another element's site that isn't called unsure, a coarser mesh of k-points may change the gradient by up to a quarter, or by 0.04 × 10²¹ V/m² where it is small."]}, "run_times": {"this_property": ["r²SCAN single point with electric field gradients (11 atoms, 845 k-points, 800 eV cutoff): 46 s on 16 vCPUs (Intel Xeon).", "r²SCAN single point with electric field gradients (11 atoms, 294 k-points, 800 eV cutoff): 83 s on 4 vCPUs (Intel Xeon).", "Together these used 18 vCPU-minutes."]}}